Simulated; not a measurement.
{"formula": "AuSiTe", "space_group": "C2/m", "property": "electric field gradients and quadrupole couplings", "method": {"name": "r²SCAN+rVV10", "program": "dft", "known_error": "These runs use's own PAW data, which differ from the ground state's."}, "notes": ["The gradients are for atoms at rest. Vzz is the tensor's principal value of largest size. A coupling is the size of eQVzz/h, for the isotope's tabulated quadrupole moment Q (Stone, IAEA, INDC(NDS)-0833, 2021).", "Spin–orbit coupling is left out, which can move the gradients at and beside Au and Te. In our tests it moved some heavy elements' by next to nothing, and Bi's in Bi₂Se₃ by over half."], "caution": "Some of these results are doubtful; see the notes after them.", "structure": {"cell": {"a": 11.581, "b": 3.179, "c": 9.44, "beta": 123.65}, "sites": [["Au", "4i", 0.2193, 0, 0.3363], ["Si", "4i", 0.1121, 0, 0.6222], ["Te", "4i", 0.0643, 0, 0.8568]], "relaxed_in": "r²SCAN+rVV10", "starting_structure": "a calculated one from the Alexandria database"}, "values": {"sites": {"Au": {"Vzz_1e21_V_per_m2": -29.2, "asymmetry": 0.95, "Vzz_axis": "at 44° to its shortest bond (to Si)", "isotope": "197Au", "quadrupole_coupling_size_MHz": 386, "highest_NQR_line_MHz": 220}, "Si": {"Vzz_1e21_V_per_m2": -4.78, "asymmetry": 0.13}, "Te": {"Vzz_1e21_V_per_m2": -27.8, "asymmetry": 0.49}}}, "ground_state": {"method": "r²SCAN+rVV10", "program": "dft", "energy_above_hull_meV_per_atom": 64, "magnetic_order": "none"}, "notes_on_the_results": {"notes": ["By Löwdin's projections in the DFT code, Au's d orbitals hold 9.63 electrons, and dxy + dx²−y² − (dxz + dyz)/2 − dz² is +0.10, with z along the axis of Vzz. These counts move charge from anions to cations, so they compare only between sites with like neighbours, and to about 0.03 electron. A positive imbalance makes Vzz more positive, but uneven p orbitals, which aren't counted, often outweigh it.", "The gradient at Au is less sure than the known error says. Those of linear gold(I) were 11 to 38% too small, and those of square-planar gold(III) up to 1.9 mm/s off, most of all where the measured one is near zero.", "At Si and Te, a coarser mesh of k-points may change the gradient by up to a quarter, or by 0.04 × 10²¹ V/m² where it is small.", "Where the asymmetry is near 1, Vzz's sign and axis say little."]}, "run_times": {"this_property": ["r²SCAN+rVV10 single point with electric field gradients (6 atoms, 2,904 k-points): 3.0 min on 4 vCPUs (Intel Xeon).", "r²SCAN+rVV10 single point with electric field gradients on a coarser k-mesh as a check (6 atoms, 1,323 k-points): 89 s on 4 vCPUs (Intel Xeon).", "r²SCAN+rVV10 single point (6 atoms, 675 k-points): 10 s on 16 vCPUs (AMD EPYC).", "Together these used 21 vCPU-minutes."]}}